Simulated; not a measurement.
{"formula": "Ti3TeSe6", "space_group": "P-3m1", "property": "orbital make-up of the electronic states", "method": {"name": "r²SCAN+rVV10, with Löwdin's projections of the states", "program": "our DFT code", "known_error": "In our tests on 61 crystals, our DFT code and VASP agreed within 0.05 eV on a centre and 1 point on a share nine times in ten, but another choice of orbitals often changes a share by 10 to 60% of itself, and typically moves a centre by 0.1 eV, or by 0.3 for an early metal's d and 0.7 for a metal's p."}, "notes": ["Our DFT code projects the states on free atoms' orbitals, made orthogonal by Löwdin's method, and our own script averages over energy, so counts and shares are approximate.", "A shell's centre is the mean energy of the middle 80% of its filled states, over all its element's atoms, and its marks are the means around their 10% and 90% points. Its count includes its share of the bonds, so a formally empty shell has one too.", "Energies are from the Fermi level, and states are counted down to −17 eV. A shell may have gaps between its marks, so its centre is a mean and needn't be a level. Weight in a distant band can pull a mark far out, and the centre too.", "Densities of states are of both spins, and are converged to about 5%, except beside narrow peaks and in dips. Those at the Fermi level are averaged over about 0.1 eV, so beside a steep edge they take in its tail.", "The rest of the states lies in shells that aren't named, such as most elements' outer s, or in no orbital, as between the atoms. Most metals' empty p shells aren't projected on, so their neighbours' counts and shares take in part of that weight.", "These states are calculated without spin–orbit coupling, which would split Se 4p and Te 5p."], "caution": "The crystal's structure or ground state is in some doubt; see the notes after the results.", "structure": {"cell": {"a": 3.489, "c": 22.381}, "sites": [["Ti", "1a", 0, 0, 0], ["Ti", "2c", 0, 0, 0.2745], ["Te", "1b", 0, 0, 0.5], ["Se", "2d", "1/3", "2/3", 0.069], ["Se", "2d", "1/3", "2/3", 0.3436], ["Se", "2d", "1/3", "2/3", 0.7946]], "relaxed_in": "r²SCAN+rVV10", "starting_structure": "a calculated one from the Open Quantum Materials Database"}, "values": {"filled_shells": {"Ti 3d": {"electrons_per_atom": 2.7, "centre_eV": -2.94, "lower_mark_eV": null, "upper_mark_eV": -1.2}, "Te 5s": {"electrons_per_atom": 2.0, "centre_eV": -10.5, "lower_mark_eV": -11.7, "upper_mark_eV": -8.6}, "Te 5p": {"electrons_per_atom": 4.0, "centre_eV": -1.78, "lower_mark_eV": -4.0, "upper_mark_eV": -0.3}, "Se 4p": {"electrons_per_atom": 4.4, "centre_eV": -3.0, "lower_mark_eV": -4.8, "upper_mark_eV": -1.2}}, "states_at_the_fermi_level_per_eV_per_atom": 0.3, "mean_states_per_eV_per_atom_in_ranges_from_the_fermi_level": {"−1.5 to 0 eV": 0.47, "−0.3 to 0 eV": 0.25, "0 to 0.3 eV": 0.44, "0 to 1.5 eV": 0.67}, "shares_at_the_fermi_level_percent": {"Te 5p": 46, "Ti 3d": 32, "Se 4p": 19, "the rest": 3}, "states_at_the_fermi_level_per_eV_per_atom_of_its_element": {"Ti 3d": 0.33, "Te 5s": 0.013, "Te 5p": 1.4, "Se 4p": 0.095}}, "ground_state": {"method": "r²SCAN+rVV10", "program": "our DFT code", "energy_above_hull_meV_per_atom": 88, "magnetic_order": "ferromagnetic", "kind_of_order_is_decided_in_this_method": false}, "notes_on_the_results": {"notes": ["Part of Ti 3d lies far down, among the s bands, which pull its lower mark down to −7.2 eV, so that isn't given as a value.", "Within 1.5 eV of the Fermi level the density of states, per eV and atom and averaged over about 0.1 eV, is highest (1.84) at the upper end of that range. Within 1.5 eV of the Fermi level it is lowest (0.25) at −0.15 eV.", "The remaining notes are on the crystal's structure and ground state.", "The magnetic order is undecided, since the lowest states are too close to rank with confidence. DFT often gives a metal weak moments that the real one lacks, so this one's may not be real."]}, "run_times": {"this_property": ["Our DFT code, r²SCAN+rVV10 single point with density of states (10 atoms, 432 k-points, 1,452-point k-mesh for the density of states, spin-polarised): 52 s on 16 vCPUs (AMD EPYC)."]}}